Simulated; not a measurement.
{"formula": "Cs2PbNpS4", "space_group": "P2/m", "property": "altermagnetism and spin splitting", "method": {"name": "r²SCAN+rVV10", "program": "dft", "known_error": "Its classing of a given order agreed with a second analysis for all 137 antiferromagnets in our tests, so it is as sure as the calculated order and structure."}, "notes": ["The values leave out spin–orbit coupling.", "The remaining notes are on the crystal's structure and ground state.", "A partly filled 5f shell has several states in r²SCAN, and a calculation can end in one that is up to 0.1 eV per atom above the lowest, with another gap and another ranking of the magnetic orders.", "The moments on neptunium are the spins alone, without the orbital moment, which opposes the spin and is usually as large or larger. The real moments on neptunium, and their order, may be quite different, or they may vanish.", "r²SCAN puts the filled 5f levels of neptunium too high and the empty ones too low, so the real gap may be much wider than r²SCAN's.", "r²SCAN+rVV10 can choose the wrong magnetic order, or give one to a crystal that really has none."], "values": {"is_altermagnet": false, "largest_spin_moment_within_a_sphere_μB": 2.96}, "structure": {"cell": {"a": 7.36, "b": 4.182, "c": 8.291, "beta": 106.47}, "sites": [["Cs", "1a", 0, 0, 0], ["Cs", "1e", 0.5, 0.5, 0], ["Pb", "1f", 0, 0.5, 0.5], ["Np", "1g", 0.5, 0, 0.5], ["S", "2m", 0.2594, 0, 0.6876], ["S", "2n", 0.2923, 0.5, 0.3165]], "relaxed_in": "r²SCAN+rVV10", "starting_structure": "a calculated one from the Alexandria database"}, "ground_state": {"method": "r²SCAN+rVV10", "program": "dft", "energy_above_hull_meV_per_atom": 0, "magnetic_order": "antiferromagnetic"}, "notes_on_the_results": {"notes": ["In the calculated order, spins are parallel out to 4.18 Å, and opposed in all of the Np–Np pairs at 7.36 Å and in none at 8.29 Å. The real crystal's pattern can be another.", "It isn't an altermagnet, since a translation takes one spin's atoms to the other's, which makes the two spins' bands the same at every k-point. None of the orders that were searched is one."]}}